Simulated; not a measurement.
{"formula": "C19H14Au2Cl2NP", "space_group": "P-1", "property": "orbital make-up of the electronic states", "method": {"name": "r²SCAN+rVV10, with Löwdin's projections of the states", "program": "our DFT code", "known_error": "In our tests on 61 crystals, our DFT code and VASP agreed within 0.05 eV on a centre and 1 point on a share nine times in ten, but another choice of orbitals often changes a share by 10 to 60% of itself, and typically moves a centre by 0.1 eV, or by 0.3 for an early metal's d and 0.7 for a metal's p."}, "notes": ["Our DFT code projects the states on free atoms' orbitals, made orthogonal by Löwdin's method, and our own script averages over energy, so counts and shares are approximate.", "A shell's centre is the mean energy of the middle 80% of its filled states, over all its element's atoms, and its marks are the means around their 10% and 90% points. Its count includes its share of the bonds, so a formally empty shell has one too.", "What a shell has below the lowest energy that is counted, as in the 2s bands of N, O and F, is left out, so its count can be short.", "Energies are from the valence-band top, and states are counted down to −12 eV. A shell may have gaps between its marks, so its centre is a mean and needn't be a level. Weight in a distant band can pull a mark far out, and the centre too.", "The shares of the highest filled and the lowest empty state are means over any states that are degenerate with them. Those within 0.3 eV can differ, since a flatter band nearby can outweigh that state.", "The rest of the states lies in shells that aren't named, such as most elements' outer s, or in no orbital, as between the atoms. Most metals' empty p shells aren't projected on, so their neighbours' counts and shares take in part of that weight.", "These states are calculated without spin–orbit coupling, which would split Au 5d.", "The remaining notes are on the crystal's structure and ground state.", "In a crystal of molecules, the gap in r²SCAN+rVV10 was typically 35 to 45% narrower than by G₀W₀ in our tests."], "structure": {"cell": {"a": 9.596, "b": 9.648, "c": 10.428, "alpha": 79.21, "beta": 80.53, "gamma": 81.98}, "sites": [["N", "2i", 0.0031, 0.2711, 0.4504], ["H", "2i", 0.0627, 0.0557, 0.1242], ["H", "2i", 0.0943, 0.0696, 0.6284], ["H", "2i", 0.1156, 0.2476, 0.9108], ["H", "2i", 0.1466, 0.532, 0.818], ["H", "2i", 0.1674, 0.0222, 0.8858], ["H", "2i", 0.3082, 0.8934, 0.5909], ["H", "2i", 0.2885, 0.2475, 0.7074], ["H", "2i", 0.3776, 0.6124, 0.8224], ["H", "2i", 0.3753, 0.0838, 0.1833], ["H", "2i", 0.3886, 0.8587, 0.858], ["H", "2i", 0.3927, 0.6448, 0.0958], ["H", "2i", 0.4328, 0.3604, 0.1074], ["H", "2i", 0.4478, 0.9037, 0.3691], ["H", "2i", 0.4671, 0.6935, 0.2975], ["Au", "2i", 0.1285, 0.5436, 0.2068], ["Au", "2i", 0.2518, 0.5127, 0.4809], ["C", "2i", 0.0271, 0.7314, 0.849], ["C", "2i", 0.033, 0.8702, 0.8672], ["C", "2i", 0.0951, 0.6475, 0.5255], ["C", "2i", 0.1202, 0.1747, 0.4277], ["C", "2i", 0.1514, 0.6386, 0.8349], ["C", "2i", 0.1581, 0.0711, 0.5323], ["C", "2i", 0.163, 0.9146, 0.8718], ["C", "2i", 0.1982, 0.1825, 0.3005], ["C", "2i", 0.2237, 0.2688, 0.9108], ["C", "2i", 0.2643, 0.3008, 0.0233], ["C", "2i", 0.2769, 0.9741, 0.5103], ["C", "2i", 0.2816, 0.6843, 0.838], ["C", "2i", 0.2872, 0.8223, 0.8564], ["C", "2i", 0.3152, 0.0822, 0.281], ["C", "2i", 0.321, 0.2698, 0.7957], ["C", "2i", 0.3551, 0.9798, 0.3852], ["C", "2i", 0.4027, 0.3329, 0.0202], ["C", "2i", 0.4584, 0.302, 0.793], ["C", "2i", 0.4996, 0.3318, 0.906], ["P", "2i", 0.14, 0.3214, 0.1704], ["Cl", "2i", 0.1169, 0.7823, 0.2163], ["Cl", "2i", 0.437, 0.3498, 0.428]], "relaxed_in": "r²SCAN+rVV10", "starting_structure": "a measured one from the Crystallography Open Database"}, "values": {"filled_shells": {"N 2p": {"electrons_per_atom": 3.0, "centre_eV": -4.92, "lower_mark_eV": -8.2, "upper_mark_eV": -1.9}, "H 1s": {"electrons_per_atom": 0.7, "centre_eV": -5.48, "lower_mark_eV": -9.5, "upper_mark_eV": -2.8}, "Au 5d": {"electrons_per_atom": 9.5, "centre_eV": -2.28, "lower_mark_eV": -4.4, "upper_mark_eV": -0.9}, "C 2p": {"electrons_per_atom": 2.9, "centre_eV": -4.44, "lower_mark_eV": -9.1, "upper_mark_eV": -0.9}, "P 3p": {"electrons_per_atom": 2.7, "centre_eV": -4.4, "lower_mark_eV": -8.2, "upper_mark_eV": -1.5}, "Cl 3p": {"electrons_per_atom": 5.6, "centre_eV": -1.52, "lower_mark_eV": -3.4, "upper_mark_eV": -0.4}}, "shares_within_0.3_eV_of_the_valence_band_top_percent": {"Au 5d": 31, "Cl 3p": 25, "C 2p": 17, "P 3p": 4, "N 2p": 1, "the rest": 22}, "shares_within_0.3_eV_of_the_conduction_band_bottom_percent": {"C 2p": 78, "N 2p": 6, "Au 5d": 4, "Cl 3p": 2, "P 3p": 1, "the rest": 10}, "shares_of_the_highest_filled_state_percent": {"Au 5d": 33, "Cl 3p": 20, "C 2p": 18, "P 3p": 4, "the rest": 24}, "shares_of_the_lowest_empty_state_percent": {"C 2p": 76, "N 2p": 7, "Au 5d": 4, "P 3p": 1, "Cl 3p": 1, "H 1s": 1, "the rest": 10}}, "ground_state": {"method": "r²SCAN+rVV10", "program": "our DFT code", "energy_above_hull_meV_per_atom": 233, "magnetic_order": "none"}, "notes_on_the_results": {"notes": ["The remaining notes are on the crystal's structure and ground state.", "Its volume ends 6% smaller than in the measured structure from which it began. The calculation leaves out thermal and zero-point expansion."]}, "run_times": {"this_property": ["Our DFT code, r²SCAN+rVV10 single point with density of states (78 atoms, 3×3×3 k-mesh, 6×6×6 k-mesh for the density of states): 6.4 min on 16 vCPUs (Intel Xeon)."]}}